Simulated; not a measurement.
{"formula": "C10H5BrF6O3S", "space_group": "P-1", "property": "electric field gradients and quadrupole couplings", "method": {"name": "r²SCAN+rVV10", "program": "dft", "known_error": "In our tests on 74 crystals, 83 quadrupole couplings of various elements lay typically 10% from the measured ones, and within 25% four times in five, though small ones can be far off."}, "notes": ["The gradients are for atoms at rest. Vzz is the tensor's principal value of largest size. A coupling is the size of eQVzz/h, for the isotope's tabulated quadrupole moment Q (Stone, IAEA, INDC(NDS)-0833, 2021). A site's number counts its element's sites in the structure's order.", "Our tests had no ²H. Where water or a CH₃, NH₃ or NH₄ group turns, a measured coupling is an average, and can be far smaller.", "The remaining notes are on the crystal's structure and ground state.", "In a crystal of molecules, the gap in r²SCAN+rVV10 was typically 35 to 45% narrower than by G₀W₀ in our tests."], "structure": {"cell": {"a": 7.558, "b": 7.813, "c": 10.796, "alpha": 99.06, "beta": 95.08, "gamma": 101.4}, "sites": [["C", "2i", 0.0446, 0.1712, 0.4151], ["C", "2i", 0.0381, 0.6755, 0.3908], ["C", "2i", 0.0768, 0.7499, 0.5198], ["C", "2i", 0.129, 0.3131, 0.672], ["C", "2i", 0.162, 0.5786, 0.3294], ["C", "2i", 0.2095, 0.1637, 0.4796], ["C", "2i", 0.1958, 0.564, 0.2097], ["C", "2i", 0.2511, 0.2334, 0.608], ["C", "2i", 0.2533, 0.8323, 0.958], ["C", "2i", 0.321, 0.4546, 0.1539], ["H", "2i", -0.0095, 0.8864, 0.6841], ["H", "2i", 0.1641, 0.3714, 0.7711], ["H", "2i", 0.2355, 0.5079, 0.3875], ["H", "2i", 0.3041, 0.1005, 0.4292], ["H", "2i", 0.3788, 0.2253, 0.6584], ["O", "2i", 0.0435, 0.9404, 0.1241], ["O", "2i", 0.1165, 0.6475, 0.1211], ["O", "2i", 0.3558, 0.92, 0.2086], ["S", "2i", 0.1935, 0.8559, 0.1223], ["Br", "2i", 0.3069, 0.7547, 0.6082], ["F", "2i", 0.1064, 0.7495, 0.8787], ["F", "2i", 0.2475, 0.3587, 0.0402], ["F", "2i", 0.3138, 0.9927, 0.9336], ["F", "2i", 0.3605, 0.3425, 0.2289], ["F", "2i", 0.381, 0.7385, 0.9468], ["F", "2i", 0.4794, 0.5577, 0.1367]], "relaxed_in": "r²SCAN+rVV10", "starting_structure": "a measured one from the Crystallography Open Database"}, "values": {"sites": {"C1": {"Vzz_1e21_V_per_m2": 2.72, "asymmetry": 0.3}, "C2": {"Vzz_1e21_V_per_m2": 1.66, "asymmetry": 0.69}, "C3": {"Vzz_1e21_V_per_m2": -3.41, "asymmetry": 0.64}, "C4": {"Vzz_1e21_V_per_m2": 2.98, "asymmetry": 0.3}, "C5": {"Vzz_1e21_V_per_m2": 3.26, "asymmetry": 0.29}, "C6": {"Vzz_1e21_V_per_m2": 3.3, "asymmetry": 0.08}, "C7": {"Vzz_1e21_V_per_m2": 4.15, "asymmetry": 0.24}, "C8": {"Vzz_1e21_V_per_m2": 3.01, "asymmetry": 0.03}, "C9": {"Vzz_1e21_V_per_m2": -2.7, "asymmetry": 0.03}, "C10": {"Vzz_1e21_V_per_m2": -3.71, "asymmetry": 0.06}, "H1": {"Vzz_1e21_V_per_m2": 2.83, "asymmetry": 0.07, "isotope": "2H", "quadrupole_coupling_size_MHz": 0.196, "highest_NQR_line_MHz": 0.15}, "H2": {"Vzz_1e21_V_per_m2": 2.86, "asymmetry": 0.07, "isotope": "2H", "quadrupole_coupling_size_MHz": 0.198, "highest_NQR_line_MHz": 0.152}, "H3": {"Vzz_1e21_V_per_m2": 2.77, "asymmetry": 0.08, "isotope": "2H", "quadrupole_coupling_size_MHz": 0.192, "highest_NQR_line_MHz": 0.147}, "H4": {"Vzz_1e21_V_per_m2": 2.84, "asymmetry": 0.05, "isotope": "2H", "quadrupole_coupling_size_MHz": 0.196, "highest_NQR_line_MHz": 0.15}, "H5": {"Vzz_1e21_V_per_m2": 2.87, "asymmetry": 0.06, "isotope": "2H", "quadrupole_coupling_size_MHz": 0.198, "highest_NQR_line_MHz": 0.151}, "O1": {"Vzz_1e21_V_per_m2": 10.8, "asymmetry": 0.08, "isotope": "17O", "quadrupole_coupling_size_MHz": 6.68, "highest_NQR_line_MHz": 2.0}, "O2": {"Vzz_1e21_V_per_m2": 17.5, "asymmetry": 0.8, "isotope": "17O", "quadrupole_coupling_size_MHz": 10.8, "highest_NQR_line_MHz": 2.96}, "O3": {"Vzz_1e21_V_per_m2": 10.9, "asymmetry": 0.2, "isotope": "17O", "quadrupole_coupling_size_MHz": 6.74, "highest_NQR_line_MHz": 2.01}, "S": {"Vzz_1e21_V_per_m2": 7.63, "asymmetry": 0.4, "isotope": "33S", "quadrupole_coupling_size_MHz": 12.8, "highest_NQR_line_MHz": 6.57}, "Br": {"Vzz_1e21_V_per_m2": 74.3, "asymmetry": 0.1, "Vzz_axis": "towards a neighbouring C", "isotope": "79Br", "quadrupole_coupling_size_MHz": 555, "highest_NQR_line_MHz": 278}, "F1": {"Vzz_1e21_V_per_m2": 27.8, "asymmetry": 0.04}, "F2": {"Vzz_1e21_V_per_m2": 27.6, "asymmetry": 0.04}, "F3": {"Vzz_1e21_V_per_m2": 27.8, "asymmetry": 0.04}, "F4": {"Vzz_1e21_V_per_m2": 27.6, "asymmetry": 0.04}, "F5": {"Vzz_1e21_V_per_m2": 27.6, "asymmetry": 0.04}, "F6": {"Vzz_1e21_V_per_m2": 27.4, "asymmetry": 0.05}}}, "ground_state": {"method": "r²SCAN+rVV10", "program": "dft", "energy_above_hull_meV_per_atom": 299, "magnetic_order": "none"}, "notes_on_the_results": {"notes": ["By Löwdin's projections, Br's p orbital along the axis of Vzz holds 1.20 electrons, and the two across it 1.94 each on average. These counts move charge from anions to cations, so they compare only between sites with like neighbours, and to about 0.03 electron. In our tests such counts followed large changes of a gradient, but not always those of about 10%.", "The remaining notes are on the crystal's structure and ground state.", "Its volume ends 11% smaller and its cell's b ends 7% shorter than in the measured structure from which it began. The calculation leaves out thermal and zero-point expansion."]}, "run_times": {"this_property": ["r²SCAN+rVV10 single point with electric field gradients (52 atoms, 75 k-points): 52 s on 16 vCPUs (Intel Xeon).", "r²SCAN+rVV10 single point (52 atoms, 75 k-points): 68 s on 16 vCPUs (Intel Xeon).", "Together these used 32 vCPU-minutes."]}}